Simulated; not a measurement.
{"formula": "Ba2Ru2Ge2C", "space_group": "C2/m", "property": "orbital make-up of the electronic states", "method": {"name": "r²SCAN, with Löwdin's projections of the states", "program": "our DFT code", "known_error": "In our tests on 61 crystals, our DFT code and VASP agreed within 0.05 eV on a centre and 1 point on a share nine times in ten, but another choice of orbitals often changes a share by 10 to 60% of itself, and typically moves a centre by 0.1 eV, or by 0.3 for an early metal's d and 0.7 for a metal's p."}, "notes": ["Our DFT code projects the states on free atoms' orbitals, made orthogonal by Löwdin's method, and our own script averages over energy, so counts and shares are approximate.", "A shell's centre is the mean energy of the middle 80% of its filled states, over all its element's atoms, and its marks are the means around their 10% and 90% points. Its count includes its share of the bonds, so a formally empty shell has one too.", "Energies are from the Fermi level, and states are counted down to −12 eV, or −17 for Ba 5p, Ge 4s, Ge 4p and C 2p. A shell may have gaps between its marks, so its centre is a mean and needn't be a level. Weight in a distant band can pull a mark far out, and the centre too.", "Densities of states are of both spins, and are converged to about 5%, except beside narrow peaks and in dips. Those at the Fermi level are averaged over about 0.1 eV, so beside a steep edge they take in its tail.", "The rest of the states lies in shells that aren't named, such as most elements' outer s, or in no orbital, as between the atoms. Most metals' empty p shells aren't projected on, so their neighbours' counts and shares take in part of that weight.", "The empty d shell of Ba is projected on for the shares, and not for the counts.", "The d shell of Ba is wide enough to take in part of the neighbours' states, so its weight at the Fermi level can be too high.", "These states are calculated without spin–orbit coupling, which would split Ba 5p."], "structure": {"cell": {"a": 11.685, "b": 4.265, "c": 7.864, "beta": 124.65}, "sites": [["Ba", "4i", 0.4413, 0, 0.6838], ["Ru", "4i", 0.1797, 0, 0.0647], ["Ge", "4i", 0.2045, 0, 0.7737], ["C", "2a", 0, 0, 0]], "relaxed_in": "r²SCAN", "starting_structure": "a calculated one from the Alexandria database"}, "values": {"filled_shells": {"Ba 5p": {"electrons_per_atom": 6.0, "centre_eV": -13.56, "lower_mark_eV": -13.9, "upper_mark_eV": -12.6}, "Ru 4d": {"electrons_per_atom": 7.4, "centre_eV": -2.67, "lower_mark_eV": -5.4, "upper_mark_eV": -0.8}, "Ge 4s": {"electrons_per_atom": 1.6, "centre_eV": -8.51, "lower_mark_eV": -9.1, "upper_mark_eV": -4.9}, "Ge 4p": {"electrons_per_atom": 3.2, "centre_eV": -2.45, "lower_mark_eV": -4.6, "upper_mark_eV": -0.7}, "C 2p": {"electrons_per_atom": 3.1, "centre_eV": -3.81, "lower_mark_eV": -5.0, "upper_mark_eV": -1.5}}, "states_at_the_fermi_level_per_eV_per_atom": 0.32, "mean_states_per_eV_per_atom_in_ranges_from_the_fermi_level": {"−1.5 to 0 eV": 0.58, "−0.3 to 0 eV": 0.39, "0 to 0.3 eV": 0.31, "0 to 1.5 eV": 0.42}, "shares_at_the_fermi_level_percent": {"Ru 4d": 39, "Ba 5d": 24, "Ge 4p": 23, "C 2p": 5, "Ge 4s": 2, "the rest": 7}, "states_at_the_fermi_level_per_eV_per_atom_of_its_element": {"Ba 5d": 0.26, "Ru 4d": 0.44, "Ge 4s": 0.022, "Ge 4p": 0.25, "C 2p": 0.12}}, "ground_state": {"method": "r²SCAN", "program": "our DFT code", "energy_above_hull_meV_per_atom": 0, "magnetic_order": "none"}, "notes_on_the_results": {"notes": ["Within 1.5 eV of the Fermi level the density of states, per eV and atom and averaged over about 0.1 eV, is highest (0.74) at −1.30 eV. Within 1.5 eV of the Fermi level it is lowest (0.31) at +0.20 eV."]}, "run_times": {"this_property": ["Our DFT code, r²SCAN single point with density of states, 2 runs (7 atoms, 10×10×10 k-mesh, 18×18×18 k-mesh for the density of states): 69 to 82 s each on 16 vCPUs (AMD EPYC).", "Of these, the runs added for the analysis of the shells (methods run: r²SCAN) used 22 vCPU-minutes.", "Of these, the runs added for the analysis of the Fermi level (methods run: r²SCAN) used 18 vCPU-minutes.", "A calculation may also rest on runs that weren't added for it."]}}